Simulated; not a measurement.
{"series": "Guests put into the same voids of amorphous Ru₅₀Zr₅₀, in which only the guest changes", "guest": "Re", "host": "amorphous Ru₅₀Zr₅₀", "what": "One extra Re atom, put in turn into each cell's roomiest void and the roomiest that lies 4.5 Å or more from that, and the lowest way that was found out of the place in which it comes to rest. That can be the site of a host atom, which it has pushed away. These are single hops, often uphill or with neighbours moving too, and not a path across the film.", "method": "Plane-wave PAW DFT in our DFT code, in neutral cells at the host's own lattice, with a Gaussian smearing of 0.1 eV and no vibrational terms. r²SCAN relaxed the atoms to about 0.025 eV/Å, and ran climbing-image elastic bands to 0.06, at the one k-point (¼, ¼, ¼) and without the program's default test that a top has only one unstable direction. Its energies are single points with a search for lower electronic states, on a shifted 2×2×2 mesh, with a smooth cutoff centred on 510 eV, and are extrapolated to no smearing. PBEsol and RPBE have the same structures, scaled to the host's volume in that functional, with no relaxation or search of their own, so a very low barrier can come out negative. They start from r²SCAN's state, or for a foreign guest from V to Ni afresh, with a moment on it.", "search": "The learned potential PET-MAD-S 1.6 let the guest fall, up to six times, to any lower state that it found within 2 Å or behind a barrier under 0.3 eV. It then pulled it in up to 16 directions until it rested in a well 2 Å or more away, and relaxed up to six of those paths. r²SCAN ran up to four of the lowest. From r²SCAN's start, another learned potential then made bands to up to 32 points around the guest, and r²SCAN ran up to three of the lowest. Where r²SCAN met a lower start, both searches proposed again from there, for up to six rounds in all. r²SCAN's lowest band from the last start that moves the guest 1.8 Å or more is given, with any that ends in a well preferred. In 1 of the voids a like guest's result pointed to a much lower path or site, so its path, or its whole structure with this guest in its place, was tried too, with more rounds from any lower start. ", "definitions": "The solution energy is the cell's with the guest, less the host's and that of an atom of the guest's element. Where the host relaxed to a lower state once the guest was taken out, that state is the reference (host_settled_by_eV). The barrier is the path's top over its start, and the top over the element is the sum of those two. Any settling of the glass along the path counts in its top and end. An element's reference is its crystal, relaxed in each functional: hexagonal close-packed Re. A rate is (kT/h) exp(−barrier/kT), with that prefactor assumed, for a guest that is already at the start. It ignores the hop back, and so is no rate of diffusion. Neighbours lie within 0.45 Å of the sum of the two covalent radii. Charges and volumes are Bader's, and are null where the program warned of unstable basins at or beside the guest, and for Be, whose charges proved erratic. Moments are Hirshfeld's, and in a host that is otherwise no magnet a small one on the cell alone may be an artefact. atoms_near lists those within 3.6 Å of the guest, by their x, y and z from it in Å. band is at the one k-point, and gives each image's distance of the guest from its start in Å, and its energy in eV. Of the other bands, an unfinished one was usually stopped as too high, so its top is no saddle, and one to no well ends under 0.05 eV below its top. band's_warnings are the program's own codes. estimated_change_at_a_relaxed_volume_eV comes from the pressures and the bulk modulus, and isn't included in any value.", "lab_check": "This missed its check. In 16 scored cases in glasses of metals alone, the main method's mean barrier was on average 48% from the measured activation energy of diffusion (Hahn et al., 1987; Dörner and Mehrer, 1991; Sharma et al., 1994; Faupel et al., 2003; Rigoni et al., 2024), and too low in all, where our mark was 20%. So these single hops' barriers and rates shouldn't be taken for those of long-range diffusion. Changes between guests in one glass were off by a mean of 0.18 eV, or 65% of their measured size, and 8 of the 8 over 0.3 eV had the right sign. Ag's mean barrier in CuZr was 32% over a doubtful measurement that we had set aside beforehand. No solution energy was checked.", "known_errors": "Sites differ, so in nitrides and carbides a case's mean solution energy has a standard error of about 0.24 eV (34% of its typical size), and its mean barrier one of 0.23 eV (18%). In other hosts those are 0.16 eV (26%) and 0.18 eV (16%). A missed path leaves a barrier too high, and a missed site leaves a solution energy too high and usually its barrier too low. A settling of the glass that no run exposed counts as binding, and leaves a solution energy too low. The later rounds of the search lowered the first round's top by over 0.1 eV in 161 of 791 voids. In 5% of hops the motion across the top is chiefly the host's, so the barrier of the guest's own step may differ. In 15 cases, a search twice as hard from another seed moved 90 solution energies by a mean of 0.24 eV (31% of their mean size): 22 down and 14 up by over 0.1 eV, and at worst by 2.0. It moved 88 barriers by a mean of 0.29 eV (22% of their mean size): 22 down and 24 up by over 0.1 eV, and at worst by 2.5. It moved those 15 cases' mean barriers by a mean of 0.16 eV (12% of their mean size). Going from the one k-point to the mesh moved 1309 barriers of voids and vacancies by a mean of 0.05 eV (5% of their mean size), and a 3×3×3 mesh then moved 16 voids' barriers by a mean of 0.02 eV (1% of their mean size). VASP's r²SCAN, on the same structures, differed from 23 barriers by a mean of 0.005 eV (0.5% of their mean size). The test of a top's order left 13 voids' barriers unchanged, 12 of them in metallic glasses. Three more, in trial cells of nitrides, gave no comparison, as the repeat found a lower start. No larger cell was tried.", "the_host": {"cells": "3 periodic cells with no surface, chosen from four or five for a low energy and no strong Bragg peak, though so small a cell can be partly ordered or demixed. Learned potentials quenched them from the melt (NEP89, under 1 GPa, at about 7 and 30 K/ps; PET-MAD-S 1.6 at about 50 K/ps). The learned PET-MAD-S 1.6 annealed each briefly and kept whichever of 570 or more local disturbances, swaps of unlike atoms among them, lowered it, and r²SCAN relaxed it to about zero stress. Such a glass can still settle further, and a deposited film can be more porous, less pure or crystalline.", "atoms_in_a_cell": {"Ru": 50, "Zr": 50}, "in_r²SCAN_without_spin": {"density_g_cm3": 8.82, "one_cell's_rough_bulk_modulus_GPa": 170, "states_at_the_Fermi_level_per_eV_and_atom": 0.71}}, "over_the_voids": {"solution_energy_eV": {"count": 6, "mean": {"r²SCAN": 0.65, "PBEsol": 0.57, "RPBE": 0.61}, "r²SCAN's_range": [-0.08, 1.09], "r²SCAN's_standard_error": 0.18, "methods'_agreement_beyond_0.05_eV": {"on_each_member's_sign": {"agree": 6, "disagree": 0}, "on_each_pair's_order": {"agree": 14, "disagree": 0, "too_close_to_tell": 1}}}, "barrier_eV": {"count": 6, "mean": {"r²SCAN": 1.15, "PBEsol": 1.18, "RPBE": 1.09}, "r²SCAN's_range": [0.53, 1.83], "r²SCAN's_standard_error": 0.22, "methods'_agreement_beyond_0.05_eV": {"on_each_member's_sign": {"agree": 6, "disagree": 0}, "on_each_pair's_order": {"agree": 15, "disagree": 0}}}, "top_over_the_element_eV": {"count": 6, "mean": {"r²SCAN": 1.8, "PBEsol": 1.75, "RPBE": 1.7}, "r²SCAN's_range": [1.43, 2.51], "r²SCAN's_standard_error": 0.15, "methods'_agreement_beyond_0.05_eV": {"on_each_member's_sign": {"agree": 6, "disagree": 0}, "on_each_pair's_order": {"agree": 11, "disagree": 0, "too_close_to_tell": 4}}}}, "voids": [{"cell": 1, "took_the_site_of_a_host_atom": "Ru", "solution_energy_eV": {"r²SCAN": 0.68, "PBEsol": 0.46, "RPBE": 0.61}, "barrier_eV": {"r²SCAN": 1.83, "PBEsol": 1.85, "RPBE": 1.73}, "top_over_the_element_eV": {"r²SCAN": 2.51, "PBEsol": 2.32, "RPBE": 2.33}, "end_over_start_eV": {"r²SCAN": 1.07, "PBEsol": 1.13, "RPBE": 1.03}, "log10_of_the_hop's_rate_per_s": {"100 °C": {"r²SCAN": -11.8, "PBEsol": -12.1, "RPBE": -10.4, "spread": 1.7}, "400 °C": {"r²SCAN": -0.5, "PBEsol": -0.7, "RPBE": 0.2, "spread": 0.9}}, "in_r²SCAN": {"start's_distance_from_the_void_Å": 1.6, "at_the_start": {"neighbours": {"Ru": {"count": 6, "shortest_Å": 2.6, "mean_Å": 2.98}, "Zr": {"count": 7, "shortest_Å": 2.78, "mean_Å": 3.02}}, "charge_e": -1.04, "volume_Å³": 22.5, "moment_μB": 0.0, "atoms_near": "Ru -0.42 -2.31 1.10; Ru -2.41 1.01 -0.93; Zr 2.67 0.76 0.04; Zr 0.80 -2.11 -1.65; Zr 0.63 2.23 -1.66; Ru 1.52 -0.79 2.35; Zr -2.15 -1.84 -0.82; Zr 0.48 1.69 2.38; Ru -0.88 2.96 0.33; Zr -2.70 0.21 1.53; Ru 2.40 -1.98 0.33; Ru 1.14 -0.10 -3.16"}, "host_atoms_displaced_over_1_Å_at_the_start": {"Ru": 1}, "rise_in_the_cell's_pressure_on_insertion_GPa": 1.02, "estimated_change_at_a_relaxed_volume_eV": {"solution_energy": -0.04, "barrier": -0.04}, "at_the_top": {"neighbours": {"Ru": {"count": 6, "shortest_Å": 2.53, "mean_Å": 2.91}, "Zr": {"count": 5, "shortest_Å": 2.58, "mean_Å": 2.89}}, "charge_e": -0.85, "volume_Å³": 21.7, "moment_μB": 0.0, "atoms_near": "Ru 0.98 -2.14 0.92; Zr -0.79 -2.08 -1.31; Zr -1.03 2.27 -0.94; Zr 1.45 1.84 1.28; Ru 0.30 -0.43 2.68; Ru -1.74 -1.72 1.36; Ru -0.43 0.02 -2.78; Zr 2.29 -0.86 -1.48; Ru 2.93 -0.39 1.28; Ru 1.39 1.82 -2.50"}, "moving_most_across_the_top": "the guest", "at_the_end": {"neighbours": {"Ru": {"count": 7, "shortest_Å": 2.64, "mean_Å": 2.91}, "Zr": {"count": 5, "shortest_Å": 2.69, "mean_Å": 2.87}}, "charge_e": -0.82, "volume_Å³": 21.1, "moment_μB": 0.0}, "jump_Å": 2.24, "neighbours_left_behind": 5, "other_atoms_that_moved_over_1_Å": ["Zr 1.8", "Ru 1.6"], "band": [[0.0, 0.0], [0.1, 0.13], [0.2, 0.31], [0.6, 0.93], [1.2, 1.65], [1.6, 1.86], [2.1, 1.65], [2.2, 1.56], [2.2, 1.36], [2.2, 1.12], [2.2, 1.05]], "other_bands'_tops_eV": ["1.86", "1.90", "2.39 (unfinished)", "2.59 (unfinished)", "3.06 (unfinished)"], "moved_with_spin": false, "rise_in_the_cell's_pressure_from_start_to_top_GPa": 0.43}}, {"cell": 1, "solution_energy_eV": {"r²SCAN": 0.86, "PBEsol": 0.8, "RPBE": 0.78}, "barrier_eV": {"r²SCAN": 0.91, "PBEsol": 1.08, "RPBE": 0.92}, "top_over_the_element_eV": {"r²SCAN": 1.77, "PBEsol": 1.88, "RPBE": 1.7}, "end_over_start_eV": {"r²SCAN": -0.01, "PBEsol": 0.15, "RPBE": 0.08}, "log10_of_the_hop's_rate_per_s": {"100 °C": {"r²SCAN": 0.7, "PBEsol": -1.7, "RPBE": 0.5, "spread": 2.4}, "400 °C": {"r²SCAN": 6.4, "PBEsol": 5.1, "RPBE": 6.3, "spread": 1.3}}, "in_r²SCAN": {"start's_distance_from_the_void_Å": 0.7, "at_the_start": {"neighbours": {"Ru": {"count": 2, "shortest_Å": 2.55, "mean_Å": 2.69}, "Zr": {"count": 8, "shortest_Å": 2.56, "mean_Å": 2.92}}, "charge_e": -1.56, "volume_Å³": 24.4, "moment_μB": 0.0, "atoms_near": "Ru -0.09 1.42 2.11; Zr 2.40 0.90 0.05; Zr -1.42 -1.77 1.20; Zr -0.31 2.65 -0.70; Ru -0.30 -2.37 -1.54; Zr -2.14 -0.32 -1.86; Zr 1.33 -0.76 2.68; Zr 0.97 -0.46 -2.96; Zr 2.05 -2.42 0.07; Zr -2.61 1.39 1.23"}, "host_atoms_displaced_over_1_Å_at_the_start": {}, "rise_in_the_cell's_pressure_on_insertion_GPa": 1.52, "estimated_change_at_a_relaxed_volume_eV": {"solution_energy": -0.08, "barrier": -0.02}, "at_the_top": {"neighbours": {"Ru": {"count": 4, "shortest_Å": 2.37, "mean_Å": 2.85}, "Zr": {"count": 6, "shortest_Å": 2.63, "mean_Å": 2.87}}, "charge_e": -1.17, "volume_Å³": 23.3, "moment_μB": 0.0, "atoms_near": "Ru -1.23 -1.19 -1.63; Zr 1.64 2.05 0.03; Zr -2.21 -0.45 1.39; Zr 2.37 -1.15 0.74; Ru -0.71 2.23 1.48; Zr 0.68 0.41 2.84; Zr 0.28 0.91 -2.90; Ru 1.61 -1.57 -2.09; Ru 0.52 -2.34 2.14; Zr -2.65 1.10 -1.49"}, "moving_most_across_the_top": "the guest", "at_the_end": {"neighbours": {"Ru": {"count": 4, "shortest_Å": 2.44, "mean_Å": 2.68}, "Zr": {"count": 6, "shortest_Å": 2.59, "mean_Å": 2.88}}, "charge_e": -1.04, "volume_Å³": 21.1, "moment_μB": 0.0}, "jump_Å": 2.95, "neighbours_left_behind": 5, "other_atoms_that_moved_over_1_Å": ["Zr 1.5", "Zr 1.1"], "band": [[0.0, 0.0], [0.3, 0.15], [0.7, 0.38], [1.0, 0.68], [1.5, 0.96], [2.0, 0.55], [2.5, 0.33], [2.8, 0.19], [2.9, 0.11], [3.0, 0.02]], "other_bands'_tops_eV": ["0.96", "1.60 (unfinished)", "1.73 (unfinished)"], "moved_with_spin": false, "rise_in_the_cell's_pressure_from_start_to_top_GPa": 0.21}}, {"cell": 2, "solution_energy_eV": {"r²SCAN": -0.08, "PBEsol": -0.09, "RPBE": -0.09}, "barrier_eV": {"r²SCAN": 1.77, "PBEsol": 1.76, "RPBE": 1.61}, "top_over_the_element_eV": {"r²SCAN": 1.69, "PBEsol": 1.68, "RPBE": 1.52}, "end_over_start_eV": {"r²SCAN": 0.18, "PBEsol": 0.16, "RPBE": 0.13}, "log10_of_the_hop's_rate_per_s": {"100 °C": {"r²SCAN": -11.0, "PBEsol": -10.9, "RPBE": -8.9, "spread": 2.1}, "400 °C": {"r²SCAN": -0.1, "PBEsol": -0.1, "RPBE": 1.1, "spread": 1.2}}, "in_r²SCAN": {"start's_distance_from_the_void_Å": 1.4, "at_the_start": {"neighbours": {"Ru": {"count": 4, "shortest_Å": 2.41, "mean_Å": 2.74}, "Zr": {"count": 8, "shortest_Å": 2.73, "mean_Å": 3.07}}, "charge_e": -1.17, "volume_Å³": 22.8, "moment_μB": 0.0, "atoms_near": "Ru -0.88 2.23 0.21; Ru -2.01 -1.68 -0.47; Ru -0.63 -0.91 -2.49; Zr -1.68 -0.01 2.14; Zr 2.10 -0.04 -1.92; Zr 0.92 -2.73 -0.13; Zr 1.77 2.49 -0.07; Ru 0.59 -1.57 2.67; Zr 2.82 -0.59 1.30; Zr -0.38 1.81 -2.63; Zr 0.72 1.62 2.76; Zr -3.27 0.69 -0.49"}, "host_atoms_displaced_over_1_Å_at_the_start": {"Ru": 1}, "rise_in_the_cell's_pressure_on_insertion_GPa": 1.45, "estimated_change_at_a_relaxed_volume_eV": {"solution_energy": -0.07, "barrier": -0.04}, "at_the_top": {"neighbours": {"Ru": {"count": 3, "shortest_Å": 2.35, "mean_Å": 2.6}, "Zr": {"count": 6, "shortest_Å": 2.59, "mean_Å": 2.78}}, "charge_e": -1.17, "volume_Å³": 21.5, "moment_μB": 0.0, "atoms_near": "Ru -1.86 0.22 -1.41; Zr 2.14 -1.31 0.64; Zr -0.31 1.41 2.17; Ru 2.12 1.53 0.38; Zr 1.05 -0.13 -2.54; Ru -0.29 -2.06 1.88; Zr -2.55 -0.56 1.19; Zr -0.71 2.72 -0.77; Zr -0.23 -2.81 -0.94"}, "moving_most_across_the_top": "the guest", "at_the_end": {"neighbours": {"Ru": {"count": 4, "shortest_Å": 2.4, "mean_Å": 2.74}, "Zr": {"count": 6, "shortest_Å": 2.7, "mean_Å": 2.9}}, "charge_e": -0.9, "volume_Å³": 21.1, "moment_μB": 0.0}, "jump_Å": 2.85, "neighbours_left_behind": 7, "other_atoms_that_moved_over_1_Å": ["Ru 2.5", "Zr 2.3"], "band": [[0.0, 0.0], [0.8, 0.83], [0.9, 1.52], [1.1, 1.42], [1.4, 1.81], [1.9, 1.41], [2.7, 0.71], [2.9, 0.22], [2.9, 0.68], [3.0, 0.47], [2.9, 0.09]], "other_bands'_tops_eV": ["1.81", "1.83", "2.05 (unfinished)", "2.44 (unfinished)", "2.76 (unfinished)"], "moved_with_spin": false, "rise_in_the_cell's_pressure_from_start_to_top_GPa": 0.4}}, {"cell": 2, "solution_energy_eV": {"r²SCAN": 1.09, "PBEsol": 1.05, "RPBE": 1.01}, "barrier_eV": {"r²SCAN": 0.53, "PBEsol": 0.51, "RPBE": 0.45}, "top_over_the_element_eV": {"r²SCAN": 1.63, "PBEsol": 1.57, "RPBE": 1.46}, "end_over_start_eV": {"r²SCAN": 0.19, "PBEsol": 0.32, "RPBE": 0.19}, "log10_of_the_hop's_rate_per_s": {"100 °C": {"r²SCAN": 5.7, "PBEsol": 6.0, "RPBE": 6.8, "spread": 1.1}, "400 °C": {"r²SCAN": 9.2, "PBEsol": 9.3, "RPBE": 9.8, "spread": 0.6}}, "in_r²SCAN": {"start's_distance_from_the_void_Å": 1.2, "at_the_start": {"neighbours": {"Ru": {"count": 4, "shortest_Å": 2.49, "mean_Å": 2.77}, "Zr": {"count": 7, "shortest_Å": 2.6, "mean_Å": 3.01}}, "charge_e": -1.11, "volume_Å³": 22.9, "moment_μB": 0.0, "atoms_near": "Ru -2.33 -0.77 -0.43; Zr -1.39 1.35 1.74; Zr 1.60 -2.09 -0.25; Ru 1.04 2.43 0.57; Ru 1.77 0.72 2.15; Zr 0.01 -0.57 -2.85; Ru 0.26 -1.42 2.65; Zr 0.55 2.24 -1.99; Zr -1.41 -2.65 1.04; Zr 3.13 0.93 -0.46; Zr -2.55 1.63 -1.49"}, "host_atoms_displaced_over_1_Å_at_the_start": {"Zr": 1}, "rise_in_the_cell's_pressure_on_insertion_GPa": 1.44, "estimated_change_at_a_relaxed_volume_eV": {"solution_energy": -0.07, "barrier": -0.01}, "at_the_top": {"neighbours": {"Ru": {"count": 2, "shortest_Å": 2.46, "mean_Å": 2.85}, "Zr": {"count": 8, "shortest_Å": 2.61, "mean_Å": 2.99}}, "charge_e": -1.47, "volume_Å³": 24.7, "moment_μB": 0.0, "atoms_near": "Ru -2.26 -0.72 0.65; Zr 2.00 -1.62 0.41; Zr 0.75 -0.62 -2.51; Zr -0.44 1.12 2.48; Zr -2.00 1.79 -0.65; Zr 1.26 2.16 -1.20; Ru 1.72 2.34 1.43; Zr -0.88 -2.61 1.85; Zr -2.19 -0.97 -2.40; Ru -0.83 1.62 -3.05"}, "moving_most_across_the_top": "the guest", "at_the_end": {"neighbours": {"Ru": {"count": 2, "shortest_Å": 2.42, "mean_Å": 2.86}, "Zr": {"count": 7, "shortest_Å": 2.69, "mean_Å": 2.79}}, "charge_e": -1.79, "volume_Å³": 25.2, "moment_μB": 0.0}, "jump_Å": 2.58, "neighbours_left_behind": 6, "other_atoms_that_moved_over_1_Å": ["Zr 1.5", "Ru 1.3"], "band": [[0.0, 0.0], [0.2, 0.13], [0.6, 0.51], [1.0], [1.5, 0.48], [1.8, 0.09], [1.8, 0.02], [1.9, 0.14], [2.1, 0.19], [2.5, 0.29], [2.6, 0.29]], "band's_warnings": ["neb_end_point"], "other_bands'_tops_eV": ["0.98", "1.08", "0.99 (unfinished)", "1.20 (unfinished)", "1.47 (unfinished)", "1.58 (unfinished)"], "moved_with_spin": false, "rise_in_the_cell's_pressure_from_start_to_top_GPa": 0.1}}, {"cell": 3, "solution_energy_eV": {"r²SCAN": 0.35, "PBEsol": 0.24, "RPBE": 0.38}, "barrier_eV": {"r²SCAN": 1.09, "PBEsol": 1.21, "RPBE": 1.11}, "top_over_the_element_eV": {"r²SCAN": 1.43, "PBEsol": 1.44, "RPBE": 1.48}, "end_over_start_eV": {"r²SCAN": 0.56, "PBEsol": 0.32, "RPBE": 0.47}, "log10_of_the_hop's_rate_per_s": {"100 °C": {"r²SCAN": -1.8, "PBEsol": -3.4, "RPBE": -2.0, "spread": 1.6}, "400 °C": {"r²SCAN": 5.0, "PBEsol": 4.1, "RPBE": 4.9, "spread": 0.9}}, "in_r²SCAN": {"start's_distance_from_the_void_Å": 0.7, "at_the_start": {"neighbours": {"Ru": {"count": 6, "shortest_Å": 2.43, "mean_Å": 2.63}, "Zr": {"count": 6, "shortest_Å": 2.74, "mean_Å": 3.01}}, "charge_e": -0.44, "volume_Å³": 18.0, "moment_μB": 0.0, "atoms_near": "Ru -2.24 -0.21 -0.92; Ru 1.80 -1.61 0.40; Ru 1.04 2.22 -0.70; Ru 1.08 1.02 2.18; Zr -0.34 -1.93 -1.92; Zr -1.04 2.34 1.02; Ru -1.16 -2.46 0.60; Ru 1.86 -0.42 -2.22; Zr -0.93 1.56 -2.41; Zr 0.18 -1.54 2.62; Zr -2.81 -0.51 1.52; Zr 3.13 0.83 -0.06"}, "host_atoms_displaced_over_1_Å_at_the_start": {"Ru": 9, "Zr": 3}, "rise_in_the_cell's_pressure_on_insertion_GPa": 0.95, "estimated_change_at_a_relaxed_volume_eV": {"solution_energy": -0.03, "barrier": -0.01}, "at_the_top": {"neighbours": {"Ru": {"count": 6, "shortest_Å": 2.4, "mean_Å": 2.6}, "Zr": {"count": 6, "shortest_Å": 2.95, "mean_Å": 3.45}}, "charge_e": -0.13, "volume_Å³": 19.1, "moment_μB": 0.0, "atoms_near": "Ru -2.40 0.14 0.07; Ru 2.01 0.53 -1.32; Ru 1.82 -0.44 1.65; Ru -0.78 -1.81 1.60; Ru 0.59 2.53 0.49; Zr -1.28 2.27 -1.38; Ru 1.63 -2.55 -0.10; Zr -0.99 -2.83 -0.80; Ru -2.58 -0.95 -2.10"}, "moving_most_across_the_top": "the guest", "at_the_end": {"neighbours": {"Ru": {"count": 8, "shortest_Å": 2.55, "mean_Å": 2.79}, "Zr": {"count": 5, "shortest_Å": 2.87, "mean_Å": 3.05}}, "charge_e": -0.35, "volume_Å³": 18.4, "moment_μB": 0.0}, "jump_Å": 2.2, "neighbours_left_behind": 4, "other_atoms_that_moved_over_1_Å": ["Zr 2.0", "Zr 1.7", "Ru 1.2", "Ru 1.2", "Zr 1.1"], "band": [[0.0, 0.0], [0.1, 0.38], [0.2, 0.45], [0.4, 0.57], [0.7, 0.71], [1.5], [2.3, 0.7], [2.5, 0.63], [2.5, 0.61], [2.2, 0.53], [2.2, 0.57]], "band's_warnings": ["neb_end_point"], "other_bands'_tops_eV": ["1.53 (unfinished)", "1.63 (unfinished)", "1.85 (unfinished)", "1.90 (unfinished)", "2.32 (unfinished)", "2.40 (unfinished)"], "moved_with_spin": false, "rise_in_the_cell's_pressure_from_start_to_top_GPa": 0.16}}, {"cell": 3, "solution_energy_eV": {"r²SCAN": 0.99, "PBEsol": 0.96, "RPBE": 0.97}, "barrier_eV": {"r²SCAN": 0.81, "PBEsol": 0.69, "RPBE": 0.73}, "top_over_the_element_eV": {"r²SCAN": 1.8, "PBEsol": 1.65, "RPBE": 1.7}, "end_over_start_eV": {"r²SCAN": 0.29, "PBEsol": 0.06, "RPBE": 0.22}, "log10_of_the_hop's_rate_per_s": {"100 °C": {"r²SCAN": 2.0, "PBEsol": 3.6, "RPBE": 3.1, "spread": 1.6}, "400 °C": {"r²SCAN": 7.1, "PBEsol": 8.0, "RPBE": 7.7, "spread": 0.9}}, "in_r²SCAN": {"start's_distance_from_the_void_Å": 0.8, "at_the_start": {"neighbours": {"Ru": {"count": 5, "shortest_Å": 2.49, "mean_Å": 2.95}, "Zr": {"count": 6, "shortest_Å": 2.61, "mean_Å": 2.81}}, "charge_e": -1.2, "volume_Å³": 22.5, "moment_μB": 0.0, "atoms_near": "Ru -0.51 -2.43 0.00; Zr -0.07 1.51 2.13; Ru -2.22 -0.61 -1.30; Zr 2.37 0.81 -0.97; Zr -1.06 2.08 -1.36; Zr 1.59 -1.63 1.57; Zr 0.02 -0.60 -2.98; Zr -2.15 -1.12 1.87; Ru -2.58 1.57 0.73; Ru 2.42 1.19 1.68; Ru 1.21 3.08 -0.33"}, "host_atoms_displaced_over_1_Å_at_the_start": {}, "rise_in_the_cell's_pressure_on_insertion_GPa": 1.15, "estimated_change_at_a_relaxed_volume_eV": {"solution_energy": -0.05, "barrier": 0.01}, "at_the_top": {"neighbours": {"Ru": {"count": 5, "shortest_Å": 2.38, "mean_Å": 2.94}, "Zr": {"count": 6, "shortest_Å": 2.65, "mean_Å": 2.87}}, "charge_e": -1.1, "volume_Å³": 22.4, "moment_μB": 0.0, "atoms_near": "Ru -1.40 1.33 1.40; Zr -2.31 -1.29 0.03; Zr 1.97 -1.85 -0.30; Zr 0.54 2.63 -0.56; Ru -0.30 -2.15 -1.85; Zr -0.15 -1.36 2.59; Ru 2.73 1.01 -0.79; Zr 1.38 0.28 -2.71; Zr 2.31 0.64 2.03; Ru -0.18 -3.10 0.68; Ru -2.32 2.06 -1.01; Ru -1.86 -0.37 -2.96"}, "moving_most_across_the_top": "the guest", "at_the_end": {"neighbours": {"Ru": {"count": 6, "shortest_Å": 2.56, "mean_Å": 2.94}, "Zr": {"count": 6, "shortest_Å": 2.66, "mean_Å": 2.9}}, "charge_e": -0.89, "volume_Å³": 21.5, "moment_μB": 0.0}, "jump_Å": 2.54, "neighbours_left_behind": 5, "other_atoms_that_moved_over_1_Å": ["Zr 1.5", "Zr 1.2", "Zr 1.2", "Ru 1.0", "Ru 1.0"], "band": [[0.0, 0.0], [0.1, 0.09], [0.1, 0.34], [0.3, 0.42], [0.5, 0.38], [1.1, 0.23], [1.3, 0.23], [1.8, 0.88], [2.3, 0.7], [2.5, 0.42]], "other_bands'_tops_eV": ["1.10", "0.98 (to no well)", "1.35 (unfinished)", "2.00 (unfinished)"], "moved_with_spin": false, "rise_in_the_cell's_pressure_from_start_to_top_GPa": -0.2}}], "run_times": ["a search for paths on the learned potential PET-MAD-S 1.6 (101 atoms): 2,999 s on 16 vCPUs (Intel Xeon).", "r²SCAN relaxations and elastic bands in our DFT code, for a guest in a void, 16 runs (101 atoms): 43 to 200 s each on one H100.", "searches for saddles and their ends with a learned potential, and not DFT, 7 runs (101 atoms): 42 to 210 s each on one shared H100.", "searches for lower electronic states, and single points in r²SCAN, PBEsol and RPBE, in our DFT code, 7 runs (100 to 101 atoms): 48 to 153 s each on one H100.", "a search for paths on the learned potential PET-MAD-S 1.6, 2 runs (101 atoms): 1,249 to 2,062 s each on 4 vCPUs (AMD EPYC).", "r²SCAN relaxation of an element's crystal in our DFT code (2 atoms): 13 s on 8 vCPUs (AMD EPYC).", "PBEsol relaxation of an element's crystal in our DFT code (2 atoms): 9 s on 8 vCPUs (AMD EPYC).", "RPBE relaxation of an element's crystal in our DFT code (2 atoms): 10 s on 8 vCPUs (AMD EPYC).", "searches for lower electronic states, and single points in r²SCAN, PBEsol and RPBE, in our DFT code, 2 runs (100 atoms): 42 to 43 s each on one H200."]}